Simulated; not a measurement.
{"formula": "Ca2PdAg3", "space_group": "Cm", "property": "electric field gradients and quadrupole couplings", "method": {"name": "r²SCAN", "program": "our DFT code", "known_error": "In our tests on 74 crystals, 83 quadrupole couplings of various elements lay typically 10% from the measured ones, and within 25% four times in five, though small ones can be far off."}, "notes": ["The gradients are for atoms at rest. Vzz is the tensor's principal value of largest size. A coupling is the size of eQVzz/h, for the isotope's tabulated quadrupole moment Q (Stone, IAEA, INDC(NDS)-0833, 2021). A site's number counts its element's sites in the structure's order.", "The gradient at Pd is what is left of large parts that cancel. In our repeats of gradients over 0.3 × 10²¹ V/m² that passed our other checks, our DFT code's and VASP's sizes differed by over a quarter at 3 of 36 sites of Pd and 12 of 55 of Pt."], "caution": "Some of these results are doubtful; see the notes after them.", "structure": {"cell": {"a": 10.528, "b": 4.498, "c": 7.212, "beta": 128.72}, "sites": [["Ca", "2a", 0, 0, 0], ["Ca", "2a", 0.1051, 0, 0.61], ["Pd", "2a", 0.401, 0, 0.6193], ["Ag", "2a", 0.3945, 0, 0.2218], ["Ag", "2a", 0.7112, 0, 0.0122], ["Ag", "2a", 0.7199, 0, 0.4128]], "relaxed_in": "r²SCAN", "starting_structure": "a calculated one from the Alexandria database"}, "values": {"sites": {"Ca1": {"Vzz_1e21_V_per_m2": 0.99, "asymmetry": 0.29, "Vzz_axis": "at 41° to its shortest bond (to Ag)", "isotope": "43Ca", "quadrupole_coupling_size_MHz": 0.972, "highest_NQR_line_MHz": 0.206}, "Ca2": {"Vzz_1e21_V_per_m2": 1.15, "asymmetry": 0.44, "Vzz_axis": "at 76° to its shortest bond (to Pd)", "isotope": "43Ca", "quadrupole_coupling_size_MHz": 1.14, "highest_NQR_line_MHz": 0.239}, "Pd": {"Vzz_1e21_V_per_m2": -5.34, "asymmetry": 0.92, "isotope": "105Pd", "quadrupole_coupling_size_MHz": 85.1, "highest_NQR_line_MHz": 22.8}, "Ag1": {"Vzz_1e21_V_per_m2": -2.3, "asymmetry": 0.32}, "Ag2": {"Vzz_1e21_V_per_m2": -8.12, "asymmetry": 0.88}, "Ag3": {"Vzz_1e21_V_per_m2": 4.82, "asymmetry": 0.05}}}, "ground_state": {"method": "r²SCAN", "program": "our DFT code", "energy_above_hull_meV_per_atom": 33, "magnetic_order": "none"}, "notes_on_the_results": {"notes": ["At Pd, Ag1, Ag2 and Ag3, a coarser mesh of k-points may change the gradient by up to a quarter, or by 0.04 × 10²¹ V/m² where it is small.", "Where the asymmetry is near 1, Vzz's sign and axis say little."]}, "run_times": {"this_property": ["Our DFT code, r²SCAN single point with electric field gradients, 2 runs (6 atoms): 21 s (1,440 k-points) and 37 s (3,120 k-points) on 16 vCPUs (AMD EPYC)."]}}